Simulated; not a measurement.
{"material": "amorphous Ta₅₈Pb₃₁Ge₁₁ oxide", "family": "optical oxide films and glasses", "design": {"base": "Ta", "second": "Ge", "second_percent": 11, "third": "Pb", "third_percent": 31, "fourth": null, "fourth_percent": 0}, "nominal_atomic_percent": {"Ge": 3.69, "O": 66.44, "Pb": 10.4, "Ta": 19.46}, "method": "One cell of this glass, which learned potentials quenched from the melt and DFT then relaxed. One cell's values scatter about the glass's. Springs kept the hot anions from pairing. So fast a quench leaves more disorder than a real glass has, and the composition may really crystallise or unmix. VASP then calculated the cells in r²SCAN+rVV10 at one k-point, without spin. A cell counts as relaxed if no force is over 0.15 eV/Å. A learned potential proposes how the ions follow a strain or a field, and directions in which it slides are pinned. That can leave one cell's modulus a fifth too high. The moduli are Voigt's averages, an upper bound. Neighbours are counted within 1.32 times the cation's usual distance to its three nearest anions, and their means are over the cations. The mean bond length averages each kind of bond's median. The formation energy is from the elements' crystals and molecules, whose runs had their own cutoff and k-meshes, with no correction. The electrons' responses are plain r²SCAN's. The spectrum is of independent electrons on a finer mesh, with the empty bands raised by HSE06's shift. Tauc's line is fitted where α is 30,000 to 200,000 per cm, and no gap is given where it ends well below the cells' lowest transitions. The index is at 633 nm, from ε∞ in a finite field, with that spectrum's dispersion.", "check_against_measurements": {"summary": "Against measurements on dense films and bulk glasses of oxides and oxynitrides, this method's mean error, and its root-mean-square error in a change, were: density 1% low and 5% (45 cases); Young's modulus 18% low and 21% (29 cases); index 1% high and 3% (34 cases); dielectric constant κ 3% low and 37% (76 cases); Tauc gap 13% low and 23% (31 cases, and 1 with no value). Over amorphous materials of all sorts, they were 1% high and 2% for 50 bond lengths, and 1% high and 13% for 53 coordination numbers. No formation energy or thermal conductivity was compared.", "properties": {"density": {"bar": "met", "least_change_taken_as_resolved": "12%"}, "Young's modulus": {"bar": "missed, with an error in a change of 21% (23% among films), against a bar of 11% and 64% for predicting no change", "least_change_taken_as_resolved": "26%"}, "refractive index": {"bar": "missed, with an error in a change of 4.1% among films, against a bar of 3.5% and 19% for predicting no change", "least_change_taken_as_resolved": "7%"}, "dielectric constant κ": {"bar": "missed, with an error in a change of 37% (45% among films), against a bar of 15% and 90% for predicting no change", "least_change_taken_as_resolved": "57%"}, "Tauc gap": {"bar": "missed, with an error in a change of 23%, against a bar of 9% and 39% for predicting no change", "least_change_taken_as_resolved": "26%"}, "mean bond length": {"bar": "missed, with an error in a change of 2.7% among films, against a bar of 2% and 22% for predicting no change", "least_change_taken_as_resolved": "4%"}, "mean coordination number": {"bar": "missed, with an error in a change of 13% (15% among films), against a bar of 10% and 69% for predicting no change", "least_change_taken_as_resolved": "17%"}}}, "atoms_in_the_cell": {"Ge": 4, "O": 69, "Pb": 11, "Ta": 20}, "density_g_per_cm3": 7.075, "youngs_modulus_gpa": 40.877, "mean_coordination": 5.114, "mean_bond_length_angstrom": 2.105, "formation_energy_ev_per_atom": -2.526, "bulk_modulus_gpa": 32.494, "shear_modulus_gpa": 15.84, "failures": [], "structure_from_the_learned_potential": {"cubic_cell_side_angstrom": 12.152, "positions_angstrom": {"Ge": [[5.17, 11.097, 5.032], [1.491, 6.408, 5.056], [11.507, 9.718, 0.779], [8.021, 10.159, 5.321]], "O": [[1.204, 4.808, 1.866], [1.163, 4.694, 4.696], [3.504, 3.42, 9.434], [1.315, 11.159, 4.816], [10.906, 11.339, 0.503], [3.562, 6.081, 1.972], [9.803, 7.9, 8.795], [6.816, 1.291, 0.031], [6.104, 3.653, 1.84], [7.997, 9.765, 7.039], [2.031, 10.1, 8.055], [0.402, 6.916, 3.745], [4.84, 8.865, 8.877], [4.018, 1.6, 11.358], [9.163, 2.197, 4.608], [1.694, 0.93, 11.703], [8.429, 11.845, 5.096], [8.027, 7.351, 0.962], [3.193, 1.422, 5.518], [6.558, 2.653, 4.704], [7.884, 9.82, 10.037], [2.803, 8.425, 10.537], [5.511, 8.147, 2.496], [11.285, 0.913, 6.038], [3.993, 11.49, 3.839], [3.492, 4.369, 6.286], [10.74, 5.776, 1.528], [0.477, 10.093, 10.211], [10.979, 0.491, 3.171], [10.318, 5.326, 4.261], [8.55, 4.662, 6.519], [11.315, 3.285, 3.034], [7.159, 10.225, 0.975], [4.282, 10.147, 6.233], [11.755, 9.194, 7.297], [1.31, 6.733, 12.087], [0.418, 0.218, 8.101], [0.912, 2.312, 9.325], [10.782, 9.38, 2.319], [10.326, 10.86, 8.8], [3.121, 6.971, 4.79], [9.121, 9.331, 4.318], [1.336, 3.012, 6.956], [10.425, 2.421, 8.462], [6.053, 6.31, 9.972], [5.621, 5.333, 3.915], [3.436, 3.463, 3.655], [5.827, 3.668, 10.976], [1.087, 9.444, 0.569], [1.925, 0.238, 2.163], [11.176, 3.389, 6.009], [5.934, 4.105, 8.071], [10.501, 7.095, 6.142], [0.365, 7.372, 9.46], [6.428, 9.981, 4.582], [4.051, 11.002, 0.246], [1.022, 6.746, 6.722], [4.53, 1.335, 1.658], [1.046, 1.895, 4.318], [1.595, 3.919, 11.45], [7.653, 1.844, 7.337], [3.789, 3.844, 0.835], [5.934, 0.29, 5.845], [11.085, 8.436, 11.751], [3.735, 5.951, 11.251], [4.374, 11.868, 8.623], [5.448, 8.335, 11.674], [11.072, 5.408, 7.944], [3.879, 6.156, 8.712]], "Pb": [[7.73, 4.229, 3.604], [9.73, 6.62, 11.848], [4.815, 1.761, 7.373], [6.237, 11.303, 11.282], [9.195, 11.059, 2.421], [4.941, 6.085, 6.064], [8.401, 3.553, 8.604], [11.899, 1.106, 1.065], [3.324, 8.248, 2.792], [11.382, 8.994, 4.532], [1.786, 5.121, 8.422]], "Ta": [[2.228, 2.436, 10.553], [8.984, 9.593, 8.66], [10.278, 5.079, 6.132], [5.065, 4.685, 9.544], [3.247, 0.385, 0.696], [4.518, 4.515, 2.631], [2.42, 5.267, 0.471], [2.351, 3.216, 5.344], [11.082, 1.88, 4.391], [11.424, 7.314, 7.824], [1.017, 8.341, 11.067], [4.511, 7.458, 10.233], [5.499, 2.494, 0.328], [6.575, 8.47, 1.036], [7.646, 1.428, 5.551], [3.861, 10.235, 8.039], [11.744, 5.16, 2.886], [11.895, 1.977, 7.536], [2.26, 0.29, 4.11], [0.151, 10.597, 8.482]]}}, "structure_relaxed_by_dft": {"cubic_cell_side_angstrom": 11.962, "positions_angstrom": {"Ge": [[5.035, 10.696, 5.27], [1.472, 6.401, 4.973], [11.403, 9.792, 0.677], [7.909, 9.908, 5.211]], "O": [[1.224, 4.858, 1.758], [1.109, 4.683, 4.623], [3.423, 3.337, 9.324], [1.137, 10.892, 4.948], [10.643, 11.303, 0.26], [3.645, 5.99, 1.842], [9.628, 7.75, 8.821], [6.684, 1.083, 0.027], [6.003, 3.491, 1.769], [8.14, 9.762, 6.942], [1.762, 9.532, 7.625], [0.397, 6.908, 3.639], [5.139, 8.644, 8.673], [3.857, 1.418, 11.185], [8.932, 2.135, 4.41], [1.479, 1.169, 11.926], [8.126, 11.595, 4.734], [7.973, 7.166, 0.921], [3.135, 1.406, 5.592], [6.339, 2.561, 4.707], [7.865, 9.777, 9.891], [2.947, 8.483, 9.904], [5.483, 8.007, 2.573], [10.874, 0.884, 5.928], [3.888, 11.129, 4.051], [3.413, 4.417, 6.184], [10.604, 5.782, 1.408], [0.866, 10.256, 9.97], [10.815, 0.562, 2.908], [10.121, 5.296, 4.143], [8.324, 4.602, 6.32], [11.169, 3.282, 2.939], [7.048, 10.036, 0.93], [4.12, 9.8, 6.446], [11.137, 9.187, 7.235], [1.671, 6.985, 11.917], [0.668, 0.23, 7.614], [0.937, 2.06, 9.27], [10.687, 9.391, 2.201], [10.349, 10.894, 8.93], [3.094, 6.975, 4.696], [8.931, 9.107, 4.097], [1.292, 3.083, 6.949], [10.353, 2.358, 8.473], [6.164, 6.074, 9.784], [5.49, 5.206, 3.856], [3.311, 3.352, 3.575], [5.79, 3.473, 10.785], [1.195, 9.6, 0.498], [1.935, 11.948, 2.361], [10.962, 3.342, 5.903], [5.842, 3.804, 7.894], [10.25, 7.034, 6.062], [0.409, 7.436, 9.324], [6.243, 9.532, 4.792], [3.9, 10.688, 0.334], [0.961, 6.772, 6.62], [4.404, 1.218, 1.703], [0.989, 1.819, 4.385], [1.44, 4.075, 11.113], [7.744, 1.695, 7.234], [3.654, 3.706, 0.713], [5.826, 0.128, 6.008], [11.109, 8.487, 11.425], [3.748, 5.787, 10.882], [3.847, 11.409, 8.78], [5.354, 8.114, 11.561], [10.851, 5.347, 7.846], [4.004, 6.037, 8.421]], "Pb": [[7.641, 4.131, 3.632], [9.658, 6.613, 11.506], [4.529, 1.443, 7.506], [6.042, 10.99, 10.999], [8.951, 10.967, 2.289], [4.931, 6.129, 5.97], [8.281, 3.464, 8.457], [11.223, 1.407, 0.709], [3.28, 8.216, 2.668], [11.204, 8.966, 4.433], [1.806, 5.084, 8.317]], "Ta": [[2.14, 2.425, 10.538], [9.064, 9.562, 8.586], [10.065, 5.057, 6.009], [5.025, 4.493, 9.355], [3.076, 0.25, 0.828], [4.456, 4.381, 2.556], [2.457, 5.268, 0.355], [2.324, 3.207, 5.283], [10.868, 1.843, 4.249], [11.2, 7.254, 7.744], [1.169, 8.468, 10.814], [4.715, 7.295, 9.944], [5.378, 2.306, 0.309], [6.519, 8.272, 1.083], [7.456, 1.324, 5.467], [3.546, 9.717, 8.235], [11.585, 5.167, 2.785], [11.694, 1.954, 7.351], [2.175, 0.162, 4.246], [0.218, 10.528, 8.241]]}}, "run_times": ["melt and quench on the learned potential PET-MAD-S 1.6 (with VASP's single points, to correct its pressure), 6 runs (101 to 104 atoms): 8,471 to 11,516 s each on 4 vCPUs (AMD EPYC).", "r²SCAN+rVV10 relaxation in VASP, 6 runs (101 to 104 atoms): 1,414 to 4,943 s each on 16 vCPUs (AMD EPYC, Intel Xeon).", "r²SCAN response to a field in VASP, 4 runs (101 to 104 atoms): 1,545 to 4,939 s each on 16 vCPUs (AMD EPYC, Intel Xeon).", "r²SCAN response to a field in VASP (again, by damped steps, as the Born charges had missed their sum rule), 4 runs (101 to 104 atoms): 2,943 to 10,040 s each on 16 vCPUs (AMD EPYC, Intel Xeon).", "r²SCAN+rVV10 force constants in VASP, 4 runs (101 to 104 atoms): 984 to 2,334 s each on 16 vCPUs (AMD EPYC, Intel Xeon).", "r²SCAN+rVV10 elastic constants in VASP, 6 runs (101 to 104 atoms): 1,687 to 3,478 s each on 16 vCPUs (AMD EPYC, Intel Xeon).", "HSE06 levels in VASP, 4 runs (101 to 104 atoms): 395 to 584 s each on 16 vCPUs (AMD EPYC).", "r²SCAN optical spectrum in VASP, 4 runs (101 to 104 atoms): 680 to 1,572 s each on 16 vCPUs (AMD EPYC, Intel Xeon)."]}